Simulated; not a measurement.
{"step": "CFO* → CO* + F*", "face": "Co(0001)", "about": "Part of a network of reactions for the thermal atomic layer deposition of Co on itself. The slab was cut from the crystal at rev-vdW-DF2's lattice (a = 2.478, c = 4.003 Å), and is 6.0 Å thick, with its lowest 50% of atoms held. It's a magnet in rev-vdW-DF2, with up to 1.7 μB on an atom, and the learned potentials that proposed its structures take no spin. In rev-vdW-DF2's tests of this slab with Cl, CO and an adatom, a finer k-mesh than the energies' moved an energy of adsorption by up to 0.02 eV (1.2%), a wider cell (where the site was the same) by 0.01 eV (0.7%), and more held layers by 0.02 eV (0.9%), where the percentages are of those energies' mean size. r²SCAN+rVV10 makes the clean slab a stronger magnet than rev-vdW-DF2 does (1.80 μB an atom against 1.67), and can stand apart on it: counted from CH₄ and H₂, it puts a C atom 0.67 eV higher, against at most 0.13 on the pure metals without spin.", "method": "Plane-wave PAW DFT in our DFT code. rev-vdW-DF2 made the structures and vibrations, from starts that learned potentials proposed, and r²SCAN+rVV10, optB88-vdW and RPBE are single points on those structures. optB88-vdW is close kin to rev-vdW-DF2, so their agreement shows little, and RPBE has no dispersion, so it binds large fragments too weakly. A star marks what is adsorbed. Each fragment is alone in its cell on a clean face, where a film that grows is crowded and rough. Energies are electronic, with no zero-point energy unless they say so. The slab is Co64, with its lowest 32 atoms held, in a cell of 0.85 nm² by 22.5 Å, with a dipole correction. Its k-mesh is 2×2 shifted for structures and 3×3 shifted for energies, which are extrapolated from a Gaussian smearing of 0.2 eV. Each energy had a search for lower electronic states. rev-vdW-DF2's also tested for a magnet, and the other methods have spin only where it found one. Wavenumbers are with the slab held still, so by the reduced mass the stretch of a bond to one of its atoms is too low, by up to about half where that atom is much the lighter. Reactants and products are each at their lowest found, and apart, from runs that aren't among those timed here. Atoms count as bonded within 1.22 times the sum of their covalent radii plus 0.1 Å, and hollows of different stacking aren't told apart.", "search": "The learned potential PET-MAD began 18 scans and 40 guesses with the bonds half made, and refined the lowest, which it also tried at 24 other places. Another learned potential climbed from 32 copies of the lowest tops. DFT tried 3 of the lowest paths, and a lower one may exist. Moves between sites and conformers are taken to be faster than the step. One calculator jumped between all these structures, which is the likely cause of any warning on its trajectory's energy.", "known_errors": ["Against 15 barriers of small molecules on Ru, Rh, Ir and NiAl, derived from measurements (three are those of functionals that match molecular beams, one of them RPBE), the mean absolute error was 0.41 eV (46% of the mean size) in rev-vdW-DF2, 0.50 (55%) in r²SCAN+rVV10, 0.35 (39%) in optB88-vdW and 0.16 (18%) in RPBE. On average rev-vdW-DF2 put the 7 from the gas 0.56 eV (77%) too low, the 5 splittings on the surface 0.29 eV (31%) too low and the 3 recombinations 0.28 eV (22%) too high. In rev-vdW-DF2, 29 differences between them of over 0.2 eV (0.87 on average) were 58% off, and 86% had the right sign. So rev-vdW-DF2 missed our pass mark (0.2 eV and 25%, with differences under 50% off and 85% right in sign). RPBE met it. Trends between faces are barely tested. No measured case had a halogen, a precursor or a large ligand, or was on Mo or a silicide.", "A random 162 steps were searched again on PET-MAD alone, about three times as hard and from another seed. In rev-vdW-DF2 its top was over 0.1 eV lower (about 14% of a typical barrier) in 24, and that much higher in 11. Only 10 of the lower ones were converged saddles that lead to the products, and those were at most 0.5 eV lower.", "As a test of the program alone, VASP made r²SCAN+rVV10 single points on the same structures for 1099 steps of smaller fragments without spin. Its barriers differed from our DFT code's by a mean 0.004 eV (0.6% of their mean size), and by at most 0.03."], "outcome": "The top is a saddle that was converged on DFT's forces, with a negative curvature along its mode. DFT relaxations from its two sides gave the structures before and after it. Those could stop at 0.05 eV/Å, so either may be a shelf and no true minimum.", "top_above_the_reactants_eV": {"rev-vdW-DF2": 0.24, "r²SCAN+rVV10": 0.16, "optB88-vdW": 0.23, "RPBE": 0.29, "range": "0.13 eV, 57% of their mean size (0.08 eV without RPBE)"}, "reaction_energy_eV": {"rev-vdW-DF2": -1.33, "r²SCAN+rVV10": -1.52, "optB88-vdW": -1.36, "RPBE": -1.25, "range": "0.27 eV, 20% of their mean size (0.19 eV without RPBE)", "signs": "agree"}, "rates": {"about": "By transition-state theory, at kT/h over the highest in free energy of the top and the two sides, with no tunnelling, diffusion or count of equivalent paths. Where two fragments meet, a constant is per site, and is to be multiplied by both coverages. The adsorbate's atoms vibrate harmonically on a rigid slab, with imaginary modes and those under 50 cm⁻¹ raised to that, which understates the entropy of what is loosely bound.", "°C": [200, 300, 400], "forward": {"rev-vdW-DF2_zero_point_change_to_the_top_eV": -0.05, "rev-vdW-DF2_prefactor_over_the_top_at_300_°C_per_s": "6.9e+12", "log10_rate_constant_per_s": {"rev-vdW-DF2": [10.8, 11.2, 11.5], "r²SCAN+rVV10": [11.6, 11.8, 12.0], "optB88-vdW": [10.8, 11.2, 11.5], "RPBE": [10.2, 10.7, 11.1], "range": [1.4, 1.1, 0.9], "range_without_RPBE": [0.8, 0.6, 0.5]}}, "backward": {"rev-vdW-DF2_zero_point_change_to_the_top_eV": 0.01, "rev-vdW-DF2_prefactor_over_the_top_at_300_°C_per_s": "4.5e+12", "log10_rate_constant_per_s": {"rev-vdW-DF2": [-4.2, -1.3, 0.8], "r²SCAN+rVV10": [-5.4, -2.3, -0.1], "optB88-vdW": [-4.4, -1.5, 0.6], "RPBE": [-3.8, -1.0, 1.0], "range": [1.6, 1.3, 1.1], "range_without_RPBE": [1.2, 1.0, 0.9]}}}, "in_rev-vdW-DF2": {"apart": {"CFO*": "O to 1 Co; C to 1 Co", "CO*": "C to 3 Co", "F*": "F to 3 Co"}, "along_the_path": {"before": {"eV_against_the_top_on_the_structures_mesh": -0.25, "parting_C2–F3_Å": 1.36, "bonded": "O to 1 Co; C to 1 Co"}, "top": {"eV_against_the_top_on_the_structures_mesh": 0.0, "parting_C2–F3_Å": 1.51, "bonded": "C to 2 Co"}, "after": {"eV_against_the_top_on_the_structures_mesh": -1.56, "parting_C2–F3_Å": 3.84, "bonded": "C to 3 Co; F to 3 Co"}}, "at_the_top": {"bonds_to_the_slab_Å": {"C2–Co(s)": [1.89, 2.18]}, "own_bonds_Å": {"O1–C2": 1.22, "C2–F3": 1.51}, "bader_charge_e": -0.72, "bader_charges_e": {"O1": -1.11, "C2": 0.97, "F3": -0.58}, "work_function_eV": {"clean": 5.21, "with_it": 5.62}, "d_band_centre_of_the_bonded_atoms_when_clean_eV": -1.39, "moment_of_the_cell_μB": {"clean": 106.89, "with_it": 106.33}, "largest_move_of_a_slab_atom_Å": 0.06, "wavenumbers_cm-1": "110i 57 86 169 253 359 453 673 1544", "structure_Å": "O1 0.00 0.00 2.21; C2 0.16 -1.05 1.61; F3 1.26 -1.89 2.21; Co(s) -0.58 -1.81 0.05; Co(s) 0.67 0.39 0.05"}}, "run_times": ["a search for a fragment's poses with the learned potential PET-MAD (67 atoms): 792 s on 16 vCPUs (Intel Xeon).", "a search for a step's saddles with the learned potential PET-MAD (67 atoms): 921 s on 16 vCPUs (AMD EPYC).", "rev-vdW-DF2 search for a saddle and its ends in our DFT code, with the learned potential PET-MAD choosing the steps, 2 runs (67 atoms): 1,429 to 1,465 s each on 16 vCPUs (AMD EPYC).", "rev-vdW-DF2 relaxation of a slab in our DFT code (64 atoms): 82 s on 16 vCPUs (Intel Xeon).", "rev-vdW-DF2 single point on a slab in our DFT code, with a search for lower electronic states, 3 runs (64 to 67 atoms): 138 to 294 s each on 16 vCPUs (AMD EPYC, Intel Xeon).", "r²SCAN+rVV10 single point on a slab in our DFT code, with a search for lower electronic states, 2 runs (64 to 67 atoms): 241 to 568 s each on 16 vCPUs (AMD EPYC, Intel Xeon).", "optB88-vdW single point on a slab in our DFT code, with a search for lower electronic states, 2 runs (64 to 67 atoms): 188 to 277 s each on 16 vCPUs (AMD EPYC, Intel Xeon).", "RPBE single point on a slab in our DFT code, with a search for lower electronic states, 2 runs (64 to 67 atoms): 124 to 139 s each on 16 vCPUs (AMD EPYC).", "searches for saddles and their ends with a learned potential, and not DFT (67 atoms): 16 s on one shared H100.", "rev-vdW-DF2 force constants of an adsorbate by finite differences in our DFT code (67 atoms): 1,214 s on 16 vCPUs (Intel Xeon)."]}